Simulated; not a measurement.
{"formula": "Sr4Pd2Ag3", "space_group": "C2/m", "property": "relaxed structure and formation energy", "method": {"name": "r²SCAN", "program": "dft", "known_error": "On alloys and other crystals with few anions or none in our tests, it missed measured formation enthalpies by 0.05 eV per atom and volumes by 1.5% on average. Its competing phases and elements may have used any of our builds. Put on one zero, their energies agreed within 0.13 meV per atom in nine of ten, but about one magnetic run in fifty ended in another state."}, "notes": ["A learned potential took the relaxation's first steps, and DFT finished it. No distortion of lower symmetry was looked for, except any that an order of spins or orbitals brings, so the crystal may be unstable against one.", "The hull is built from a list of measured and predicted phases of these elements, in the same method. Most of those were relaxed by a learned potential and then loosely by DFT, which in a few left the potential's cell as it was.", "In our tests the cohesive energies of 22 transition metals missed by 0.4 eV per atom on average, and a compound carries its elements' errors in proportion.", "The states at the Fermi level are averaged over about 0.1 eV.", "A label such as Sr1 counts that element's sites, in the structure's order.", "The formation energy is relative to fcc Sr (ferromagnetic in r²SCAN, unlike the real metal; the moments lower that metal by about 8 meV per Sr atom), fcc Pd (ferromagnetic in r²SCAN, unlike the real metal; the moments lower that metal by about 10 meV per Pd atom) and fcc Ag.", "Our list of phases has no other structure of this formula, so none was compared."], "structure": {"cell": {"a": 16.663, "b": 4.35, "c": 7.521, "beta": 110.3}, "sites": [["Sr", "4i", 0.2348, 0, 0.1945], ["Sr", "4i", 0.4361, 0, 0.6525], ["Pd", "4i", 0.3942, 0, 0.0318], ["Ag", "2a", 0, 0, 0], ["Ag", "4i", 0.0968, 0, 0.7277]], "relaxed_in": "r²SCAN", "before_relaxation": {"source": "a calculated one from the Alexandria database", "space_group": "C2/m", "cell": {"a": 16.675, "b": 4.448, "c": 7.467, "beta": 109.74}, "sites": [["Sr", "4i", 0.2338, 0, 0.1942], ["Sr", "4i", 0.4364, 0, 0.6559], ["Pd", "4i", 0.3918, 0, 0.0334], ["Ag", "2a", 0, 0, 0], ["Ag", "4i", 0.0977, 0, 0.7206]]}}, "values": {"formation_energy_eV_per_atom": -0.347, "energy_above_hull_meV_per_atom": 93, "cohesive_energy_eV_per_atom": 3.01, "band_gap_eV": 0.0, "states_at_fermi_level_per_eV_per_atom": 0.5, "unenhanced_sommerfeld_coefficient_mJ_per_K2_per_mol_of_atoms": 1.17, "density_g_per_cm3": 5.76, "volume_Å3_per_atom": 28.41, "magnetic_order": "none", "dimensions_of_bonding": 3, "is_polar": false, "nearest_neighbours_Å": {"Pd–Ag": 2.8, "Sr–Pd": 3.0}, "neighbours": {"Sr1": "3 Pd (2 at 3.12 and 1 at 3.29 Å), 4 Ag (2 at 3.44, 1 at 3.47 and 1 at 3.67 Å) and 3 Sr (2 at 3.82 and 1 at 3.89 Å)", "Sr2": "2 Pd at 3.00 and 3.16 Å, 6 Ag (2 at 3.28, 2 at 3.34 and 2 at 3.48 Å) and 2 Sr at 3.63 and 3.89 Å", "Pd": "4 Ag (2 at 2.80 and 2 at 2.86 Å) and 5 Sr at 3.00 to 3.29 Å", "Ag1": "4 Pd at 2.86 Å, 2 Ag at 3.01 Å and 6 Sr (4 at 3.28 and 2 at 3.67 Å)", "Ag2": "2 Pd at 2.80 Å, 1 Ag at 3.01 Å and 7 Sr at 3.34 to 3.48 Å"}, "shortest_distances_of_other_pairs_Å": {"Pd–Pd": 3.72}, "lowest_mixture_of_other_formulas": [{"formula": "Sr2PdAg", "space_group": "P2_1/m", "share_of_atoms": 0.593, "formation_energy_eV_per_atom": -0.463, "structure_is_from": "OQMD"}, {"formula": "SrAg2", "space_group": "Imma", "share_of_atoms": 0.222, "formation_energy_eV_per_atom": -0.287, "structure_is_from": "the Materials Project"}, {"formula": "Sr2Pd2Ag", "space_group": "Immm", "share_of_atoms": 0.185, "formation_energy_eV_per_atom": -0.55, "structure_is_by_analogy": true}], "energy_above_that_mixture_meV_per_atom": 93}, "notes_on_the_results": {"notes": ["No lower state came from starting with parallel spins. The first, coarse run had moments, which died in the relaxation."]}, "run_times": {"relaxation_and_ground_state": ["The learned potential PET-MAD, first guess at the structure, which DFT may not use (9 atoms): 13 s on 4 vCPUs (AMD EPYC).", "r²SCAN single point, 2 runs (9 atoms): 13 s (135 k-points, light settings) and 22 s (36 k-points, spin-polarised) on 4 vCPUs (Intel Xeon).", "r²SCAN single point, 3 runs (9 atoms): from 6 s (135 k-points, spin-polarised, light settings) to 20 s (384 k-points) on 16 vCPUs, summing to 37 s.", "r²SCAN relaxation (9 atoms, 160 k-points, spin-polarised, 6 steps): 31 s on 16 vCPUs (Intel Xeon).", "r²SCAN single point with band energies (9 atoms, 200 k-points, bands at 278 k-points): 21 s on 16 vCPUs (Intel Xeon).", "Together these used 27 vCPU-minutes."]}}